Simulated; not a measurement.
{"formula": "CdSb", "space_group": "Pbca", "property": "relaxed structure and ground state", "method": {"name": "revPBE+D3", "program": "dft", "in_general": "The crystal is relaxed with density functional theory in a plane-wave PAW code, using revPBE+D3, with spin. That is revPBE, a GGA functional, with the D3(BJ) correction for dispersion forces. DFT starts from a learned potential's guess (PET-MAD or PET-OMat) where that lies near the starting structure, and from the starting structure too where the guess goes far. A few collinear magnetic orders are tried wherever a moment survives, and the relaxation keeps the starting symmetry unless such an order lowers it. All this is at 0 K, for perfectly ordered crystals, without zero-point energy, spin–orbit coupling or a Hubbard U."}, "structure": {"cell": {"a": 6.423, "b": 8.272, "c": 8.457}, "sites": [["Cd", "8c", 0.0517, 0.128, 0.1333], ["Sb", "8c", 0.142, 0.5726, 0.8935]], "relaxed_in": "revPBE+D3", "starting_structure": "a measured one from the Crystallography Open Database", "before_relaxation": {"space_group": "Pbca", "cell": {"a": 6.471, "b": 8.253, "c": 8.526}, "sites": [["Cd", "8c", 0.044, 0.119, 0.128], ["Sb", "8c", 0.136, 0.572, 0.892]]}}, "values": {"volume_Å3_per_atom": 28.08, "density_g_per_cm3": 6.92, "formation_energy_eV_per_atom": 0.031, "band_gap_eV": 0.09, "least_direct_gap_eV": 0.37, "magnetic_order": "none"}, "measured": ["Measured at an unlisted temperature: a = 6.471 Å, b = 8.253 Å and c = 8.526 Å (Wyckoff, Crystal Structures, volume 1, 1963; COD 9008881). The relaxed volume is 1.3% smaller. In the measured cell, the relaxed fractional coordinates put every atom within 0.10 Å of its measured place."], "notes_on_the_results": {"notes": ["Relaxed CdSb: space group Pbca, 16 atoms in the primitive cell, 28.08 Å³ per atom, 6.92 g/cm³", "Neighbours: Cd has 4 Sb at 2.78 to 3.12 Å and 1 Cd at 3.16 Å. Sb has 4 Cd at 2.78 to 3.12 Å and 1 Sb at 2.83 Å.", "Formation energy: 0.031 eV per atom, from hcp Cd (space group P6_3/mmc) and rhombohedral Sb (space group R-3m).", "Magnetism: no moments survive from a start with parallel spins.", "Band gap (revPBE+D3): 0.09 eV, indirect, from a point near k = (0.43, 0, 0) to a point near k = (0.28, 0.23, 0.13). At their nearest, the two edges' k-points lie 0.25 Å⁻¹ apart. The least direct gap is 0.37 eV, at a point near k = (0.47, 0, 0). Here k is in the reciprocal axes of the conventional cell."]}, "run_times": {"this_calculation": ["revPBE+D3 single point, 5 runs (16 atoms): from 7 s (36 k-points, light settings) to 31 s (24 k-points, spin-polarised) on 4 vCPUs (Intel Xeon), summing to 99 s.", "revPBE+D3 relaxation (16 atoms, 54 k-points, 7 steps): 37 s on 16 vCPUs (Intel Xeon).", "revPBE+D3 single point with band energies (16 atoms, 54 k-points, bands at 85 k-points): 42 s on 16 vCPUs (Intel Xeon).", "revPBE+D3 single point with band energies, 3 runs (16 atoms, 54 k-points): from 29 s (bands at 7 k-points) to 83 s (bands at 29 k-points) on 4 vCPUs (Intel Xeon), summing to 2.8 min.", "s-dftd3, D3 dispersion energies at several volumes (16 atoms): 4 s on 4 vCPUs (AMD EPYC).", "Together these used 39 vCPU-minutes."]}}